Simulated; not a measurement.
{"formula": "Ba2Ag2In3", "space_group": "C2/m", "property": "relaxed structure and formation energy", "method": {"name": "r²SCAN", "program": "dft", "known_error": "On alloys and other crystals with few anions or none in our tests, it missed measured formation enthalpies by 0.05 eV per atom and volumes by 1.5% on average. Its competing phases and elements may have used any of our builds. Put on one zero, their energies agreed within 0.13 meV per atom in nine of ten, but about one magnetic run in fifty ended in another state."}, "notes": ["A learned potential took the relaxation's first steps, and DFT finished it. No distortion of lower symmetry was looked for, except any that an order of spins or orbitals brings, so the crystal may be unstable against one.", "The hull is built from a list of measured and predicted phases of these elements, in the same method. Most of those were relaxed by a learned potential and then loosely by DFT, which in a few left the potential's cell as it was.", "In our tests the cohesive energies of 22 transition metals missed by 0.4 eV per atom on average, and a compound carries its elements' errors in proportion.", "The states at the Fermi level are averaged over about 0.1 eV.", "A label such as In1 counts that element's sites, in the structure's order.", "The formation energy is relative to bcc Ba, fcc Ag and tetragonal In.", "Our list of phases has no other structure of this formula, so none was compared."], "structure": {"cell": {"a": 12.328, "b": 4.695, "c": 8.444, "beta": 122.01}, "sites": [["Ba", "4i", 0.3702, 0, 0.238], ["Ag", "4i", 0.3671, 0, 0.804], ["In", "2a", 0, 0, 0], ["In", "4i", 0.1467, 0, 0.4375]], "relaxed_in": "r²SCAN", "before_relaxation": {"source": "a calculated one from the Alexandria database", "space_group": "C2/m", "cell": {"a": 12.321, "b": 4.745, "c": 8.455, "beta": 120.87}, "sites": [["Ba", "4i", 0.3675, 0, 0.2335], ["Ag", "4i", 0.3648, 0, 0.8012], ["In", "2a", 0, 0, 0], ["In", "4i", 0.1422, 0, 0.4378]]}}, "values": {"formation_energy_eV_per_atom": -0.397, "energy_above_hull_meV_per_atom": 91, "cohesive_energy_eV_per_atom": 2.83, "band_gap_eV": 0.0, "states_at_fermi_level_per_eV_per_atom": 0.52, "unenhanced_sommerfeld_coefficient_mJ_per_K2_per_mol_of_atoms": 1.23, "density_g_per_cm3": 6.69, "volume_Å3_per_atom": 29.6, "magnetic_order": "none", "dimensions_of_bonding": 3, "is_polar": false, "nearest_neighbours_Å": {"Ag–In": 2.84, "Ba–Ag": 3.44}, "neighbours": {"Ba": "4 Ag (1 at 3.44, 2 at 3.62 and 1 at 3.65 Å), 8 In at 3.70 to 3.94 Å and 3 Ba (1 at 3.85 and 2 at 4.22 Å)", "Ag": "5 In (3 at 2.84 and 2 at 3.05 Å), 1 Ag at 3.19 Å and 4 Ba (1 at 3.44, 2 at 3.62 and 1 at 3.65 Å)", "In1": "4 Ag at 2.84 Å, 2 In at 3.14 Å and 6 Ba (2 at 3.89 and 4 at 3.94 Å) [icosahedron]", "In2": "3 Ag (1 at 2.84 and 2 at 3.05 Å), 3 In (1 at 3.14 and 2 at 3.20 Å) and 5 Ba (2 at 3.70, 2 at 3.73 and 1 at 3.92 Å)"}, "lowest_mixture_of_other_formulas": [{"formula": "BaIn2", "space_group": "Imma", "share_of_atoms": 0.643, "formation_energy_eV_per_atom": -0.655, "structure_is_from": "the Materials Project"}, {"formula": "BaAg5", "space_group": "P6/mmm", "share_of_atoms": 0.286, "formation_energy_eV_per_atom": -0.164, "structure_is_from": "the Materials Project"}, {"formula": "BaAg2", "space_group": "P6/mmm", "share_of_atoms": 0.071, "formation_energy_eV_per_atom": -0.291, "structure_is_from": "the Materials Project"}], "energy_above_that_mixture_meV_per_atom": 91}, "notes_on_the_results": {"notes": ["The BaAg₂ in the mixture lies 7 meV per atom below a measured form, which is in space group Imma (COD 2009180).", "No lower state came from starting with parallel or opposed spins."]}, "run_times": {"relaxation_and_ground_state": ["The learned potential PET-MAD, first guess at the structure, which DFT may not use (7 atoms): 11 s on 4 vCPUs (Intel Xeon).", "r²SCAN single point, 6 runs (7 atoms): from 7 s (192 k-points, light settings) to 18 s (180 k-points, spin-polarised, light settings) on 4 vCPUs (AMD EPYC), summing to 75 s.", "r²SCAN single point, 5 runs: from 8 s (7 atoms, 450 k-points) to 26 s (14 atoms, 96 k-points, spin-polarised, light settings) on 16 vCPUs, summing to 75 s.", "r²SCAN relaxation, 2 runs (7 atoms): 10 s (192 k-points, 6 steps) and 12 s (450 k-points, 4 steps) on 16 vCPUs (AMD EPYC).", "r²SCAN single point with band energies (7 atoms, 240 k-points, bands at 315 k-points): 16 s on 16 vCPUs (AMD EPYC).", "Together these used 36 vCPU-minutes."]}}